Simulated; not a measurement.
{"formula": "YTi2O5", "space_group": "Pmmn", "property": "magnetic ground state among collinear orders", "method": {"name": "r²SCAN+U (U = 1.4 eV on Ti)", "program": "dft", "known_error": "On oxides and halides with a U in our tests, it told rightly whether a magnet has a net moment or is an antiferromagnet in 158 of 184, missed measured ordered moments by 0.3 μB on average, and gave an order to 10 of 11 that really have none. Its competing phases and elements may have used any of our builds. Put on one zero, their energies agreed within 0.13 meV per atom in nine of ten, but about one magnetic run in fifty ended in another state."}, "notes": ["The moments are spins alone, and a site's is that within a sphere whose radius is about 0.4 of its atom's shortest bond.", "The polarisation is averaged over about 0.1 eV.", "A U can give moments to a compound with one d electron that really has none, as it does the metal SrVO₃, and VO₂, whose ions really pair."], "caution": "Some of these results are doubtful; see the notes after them.", "structure": {"origin_choice": 2, "cell": {"a": 3.516, "b": 11.726, "c": 4.937}, "sites": [["Y", "2a", 0.25, 0.25, 0.1562], ["Ti", "4e", 0.25, 0.5944, 0.3861], ["O", "2b", 0.25, 0.75, 0.5377], ["O", "4e", 0.25, 0.0794, 0.4361], ["O", "4e", 0.25, 0.6353, 0.0393]], "relaxed_in": "r²SCAN+U (U = 1.4 eV on Ti)", "starting_structure": "a calculated one from the Alexandria database"}, "values": {"magnetic_order": "ferromagnetic", "kind_of_order_is_decided_in_this_method": false, "net_moment_μB_per_formula_unit": 1.0, "magnetisation_T": 0.11, "site_moments_μB": {"Ti": 0.33}, "spin_polarisation_at_fermi_level_percent": 100, "whole_band_gap_of_the_insulating_spin_eV": 4.94, "list_of_orders": [{"order": "parallel spins", "energy_meV_per_magnetic_atom": 0}, {"order": "spins opposed in none of the Ti–Ti pairs at 3.04 Å, none at 3.65 Å, all at 4.75 Å and all at 4.94 Å", "energy_meV_per_magnetic_atom": 0.3}, {"order": "spins opposed in half of the Ti–Ti pairs at 3.04 Å, none at 3.65 Å, half at 4.75 Å and none at 4.94 Å", "energy_meV_per_magnetic_atom": 5.0}, {"order": "spins opposed in half of the Ti–Ti pairs at 3.04 Å, none at 3.65 Å, half at 4.75 Å and all at 4.94 Å", "energy_meV_per_magnetic_atom": 5.3}, {"order": "spins opposed in all of the Ti–Ti pairs at 3.04 Å, none at 3.65 Å, all at 4.75 Å and none at 4.94 Å", "energy_meV_per_magnetic_atom": 24}]}, "ground_state": {"method": "r²SCAN+U", "program": "dft", "energy_above_hull_meV_per_atom": 87}, "notes_on_the_results": {"notes": ["By their coarse meshes of k-points, the list's energies can be several meV off.", "In r²SCAN the crystal comes out antiferromagnetic instead.", "The magnetic order is undecided, since the lowest states are too close to rank with confidence. The values are for one of them.", "This is the lowest state found from 14 collinear starts. The list's distances and energies, per Ti, are from rougher runs with fewer k-points, on the structure relaxed from parallel spins. The list leaves out further states, from +18.7 up.", "The electrons with a U may settle in several states, and this is the lowest that a search found in this cell.", "It is a half-metal, with its gap in the minority spin.", "The crystal comes out as a metal with its U, which suits insulators: a U favours moments, and an order of charges or orbitals that would open a gap can be missed."]}}